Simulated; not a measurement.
{"formula": "AmTeO5", "space_group": "P-1", "property": "magnetic ordering temperature, exchange couplings and magnons", "method": {"name": "r²SCAN fit to collinear orders' energies, with a classical Monte Carlo", "program": "The DFT code and UppASD 6.0.2", "known_error": "Our tests had too few crystals with such spins to give its error."}, "notes": ["These values belong to the calculated collinear order, which may well not be the real one, and another order would have others.", "The couplings are from the energies of collinear orders, with the relaxed crystal held. 22 runs were made, in cells of up to 56 atoms. The k-meshes have 30 to 60 points.", "The Curie–Weiss temperature is much rougher than an ordering temperature, and can have the wrong sign where couplings compete.", "With the same couplings, quantum spins S would have mean-field and Curie–Weiss temperatures (S + 1)/S times as large as these classical ones.", "The remaining notes are on the crystal's structure and ground state.", "Nearly all the compounds of Am from which the hull is built are copies of like elements' compounds, so a missing competing phase is likelier than usual.", "A partly filled 5f shell has several states in r²SCAN, and a calculation can end in one that is up to 0.1 eV per atom above the lowest, with another gap and another ranking of the magnetic orders. An order of the 5f electrons can distort a crystal far more here than it really does: in our tests it strained a cubic one by 3.5%. In our tests against measurement, r²SCAN bound trivalent americium too weakly, by about 0.8 eV for each Am atom, and tetravalent by 0.4. So it can make americium divalent where it really isn't.", "r²SCAN puts the filled 5f levels of americium too high and the empty ones too low, so the real gap may be much wider than r²SCAN's, as it was by 1.5 to 2 eV in our tests of three dioxides.", "r²SCAN can choose the wrong magnetic order, or give one to a crystal that really has none."], "caution": "The crystal's structure or ground state is in some doubt; see the notes after the results.", "structure": {"cell": {"a": 5.358, "b": 5.48, "c": 7.61, "alpha": 69.11, "beta": 69.84, "gamma": 72.71}, "sites": [["Am", "2i", 0.4651, 0.5302, 0.2483], ["Te", "1a", 0, 0, 0], ["Te", "1b", 0, 0, 0.5], ["O", "2i", 0.0578, 0.9081, 0.2596], ["O", "2i", 0.2602, 0.6757, 0.9906], ["O", "2i", 0.2696, 0.6807, 0.5448], ["O", "2i", 0.2762, 0.1993, 0.3697], ["O", "2i", 0.2886, 0.1831, 0.8889]], "relaxed_in": "r²SCAN", "starting_structure": "a guess, made by putting other elements into another crystal's structure, with its cell estimated from like compounds, by learned potentials and a fit to DFT's volumes"}, "values": {"neel_temperature_K": null}, "ground_state": {"method": "r²SCAN", "program": "dft", "energy_above_hull_meV_per_atom": 17, "magnetic_order": "antiferromagnetic", "kind_of_order_is_decided_in_this_method": false}, "notes_on_the_results": {"notes": ["Because of the f moments of Am, none of the figures below is given as a value.", "They are fitted to E = −Σ J e·e over pairs of unit vectors, so a positive J favours parallel spins. There are 14 couplings, out to 7.6 Å, which take in those of longer bonds. Of the couplings, 5 are too small to tell from none, and taken as none. The fit has no separate term for 2 bonds within that reach, the shortest at 7.35 Å, so their couplings are either missing or taken in by others. The fit misses the energies by 0.43 meV per spin, where those energies span 17 meV per spin. So large a misfit could hide weak couplings that matter, so the results are rough. The spins are Am 5.0 μB, by the orders' net moments. Spin–orbit coupling is left out, and the functional describes the f moments of Am badly, so what follows may be far from the truth.", "The chief couplings in meV, each with the first atom's number of such neighbours and how their spins lie: Am–Am +3.77 (1 at 3.79 Å, parallel), −5.15 (1 at 3.86 Å, opposed), +1.68 (1 at 5.22 Å, parallel), +3.08 (2 at 5.36 Å, parallel), +1.02 (2 at 5.48 Å, parallel), +2.65 (1 at 5.66 Å, parallel), +1.92 (1 at 5.69 Å, opposed), +0.43 (1 at 7.03 Å, parallel), +0.25 (2 at 7.61 Å, opposed).", "All of one atom's couplings add up to: Am +19.5 meV. In such a sum each counts as positive where it favours this order. In the model, parallel spins lie 2.7 meV per spin above this order, with the structure held.", "In the model this order is stable against every small turn, so no spiral, canting or other order lies lower.", "In a classical Monte Carlo (UppASD) it orders at 47 K, against 75 K in mean field. The Curie–Weiss temperature is +54 K for these classical spins.", "Magnons, by UppASD's linear spin-wave theory without anisotropy: their band is 11 meV wide, and long waves travel at 1.6 km/s in the fastest direction and 0.29 in the slowest.", "The remaining notes are on the crystal's structure and ground state.", "The crystal's relaxation began in space group C2/c with 14 atoms in the primitive cell, and didn't keep that symmetry.", "The ground state's moments on americium are the spins alone, without the orbital moments that spin–orbit coupling brings. The real moments on americium, and their order, may be quite different, or they may vanish."]}, "run_times": {"this_property": ["r²SCAN single point, 22 runs (spin-polarised): from 39 s (28 atoms, 60 k-points) to 7.1 min (56 atoms, 30 k-points) on 16 vCPUs (Intel Xeon), summing to 56 min.", "UppASD, classical Heisenberg Monte Carlo temperature scan with the model's ground state and spin waves (4 spins and 24 couplings per cell, supercells of some thousands of spins): 19 s on 16 vCPUs (AMD EPYC).", "Together these used 15 vCPU-hours."]}}